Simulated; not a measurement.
{"formula": "GeTeCl2", "space_group": "Pnna", "property": "orbital make-up of the electronic states", "method": {"name": "r²SCAN+rVV10, with Löwdin's projections of the states", "program": "our DFT code", "known_error": "In our tests on 61 crystals, our DFT code and VASP agreed within 0.05 eV on a centre and 1 point on a share nine times in ten, but another choice of orbitals often changes a share by 10 to 60% of itself, and typically moves a centre by 0.1 eV, or by 0.3 for an early metal's d and 0.7 for a metal's p."}, "notes": ["Our DFT code projects the states on free atoms' orbitals, made orthogonal by Löwdin's method, and our own script averages over energy, so counts and shares are approximate.", "A shell's centre is the mean energy of the middle 80% of its filled states, over all its element's atoms, and its marks are the means around their 10% and 90% points. Its count includes its share of the bonds, so a formally empty shell has one too.", "Energies are from the valence-band top, and states are counted down to −17 eV. A shell may have gaps between its marks, so its centre is a mean and needn't be a level. Weight in a distant band can pull a mark far out, and the centre too.", "The shares of the highest filled and the lowest empty state are means over any states that are degenerate with them. Those within 0.3 eV can differ, since a flatter band nearby can outweigh that state.", "The rest of the states lies in shells that aren't named, such as most elements' outer s, or in no orbital, as between the atoms.", "These states are calculated without spin–orbit coupling, which would split Te 5p.", "The remaining notes are on the crystal's structure and ground state.", "The gap of a halide in r²SCAN+rVV10 is typically 25 to 35% too narrow, by our tests."], "values": {"filled_shells": {"Ge 4s": {"electrons_per_atom": 1.3, "centre_eV": -9.86, "lower_mark_eV": -16.2, "upper_mark_eV": -5.8}, "Ge 4p": {"electrons_per_atom": 2.2, "centre_eV": null, "lower_mark_eV": null, "upper_mark_eV": -2.5}, "Te 5s": {"electrons_per_atom": 1.8, "centre_eV": -10.46, "lower_mark_eV": -11.7, "upper_mark_eV": -5.3}, "Te 5p": {"electrons_per_atom": 4.1, "centre_eV": -1.88, "lower_mark_eV": -5.2, "upper_mark_eV": -0.2}, "Cl 3p": {"electrons_per_atom": 5.3, "centre_eV": -3.16, "lower_mark_eV": -5.6, "upper_mark_eV": -1.9}}, "shares_within_0.3_eV_of_the_valence_band_top_percent": {"Te 5p": 89, "Cl 3p": 7, "Ge 4p": 2, "Te 5s": 1, "the rest": 1}, "shares_within_0.3_eV_of_the_conduction_band_bottom_percent": {"Te 5p": 53, "Ge 4s": 26, "Cl 3p": 10, "Ge 4p": 6, "the rest": 4}, "shares_of_the_highest_filled_state_percent": {"Te 5p": 94, "Cl 3p": 3, "Ge 4p": 1, "the rest": 1}, "shares_of_the_lowest_empty_state_percent": {"Te 5p": 54, "Ge 4s": 26, "Cl 3p": 9, "Ge 4p": 7, "the rest": 4}}, "structure": {"cell": {"a": 6.063, "b": 5.791, "c": 14.418}, "sites": [["Ge", "4c", 0.25, 0, 0.1648], ["Te", "4d", 0.5356, 0.25, 0.25], ["Cl", "8e", 0.049, 0.2204, 0.0789]], "relaxed_in": "r²SCAN+rVV10", "starting_structure": "a calculated one from the Alexandria database"}, "ground_state": {"method": "r²SCAN+rVV10", "program": "our DFT code", "energy_above_hull_meV_per_atom": 36, "magnetic_order": "none"}, "notes_on_the_results": {"notes": ["Part of Ge 4p lies far down, among the s bands, which pull its lower mark down to −14.8 eV, and can pull its centre too, which comes out at −6.10 eV, so neither is given as a value."]}, "run_times": {"this_property": ["Our DFT code, r²SCAN+rVV10 single point with density of states (16 atoms, 60 k-points, 360-point k-mesh for the density of states): 45 s on 16 vCPUs (Intel Xeon)."]}}